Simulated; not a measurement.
{"formula": "MoRhIr4", "space_group": "Cmmm", "property": "electric field gradients and quadrupole couplings", "method": {"name": "r²SCAN", "program": "dft", "known_error": "These runs use's own PAW data, which differ from the ground state's."}, "notes": ["The gradients are for atoms at rest. Vzz is the tensor's principal value of largest size. A coupling is the size of eQVzz/h, for the isotope's tabulated quadrupole moment Q (Stone, IAEA, INDC(NDS)-0833, 2021). A site's number counts its element's sites in the structure's order.", "Spin–orbit coupling is left out, which can move the gradients at and beside Ir. In our tests it moved some heavy elements' by next to nothing, and Bi's in Bi₂Se₃ by over half."], "caution": "Some of these results are doubtful; see the notes after them.", "structure": {"cell": {"a": 3.849, "b": 11.508, "c": 3.869}, "sites": [["Mo", "2a", 0, 0, 0], ["Rh", "2c", 0.5, 0, 0.5], ["Ir", "4i", 0, 0.3398, 0], ["Ir", "4j", 0, 0.1671, 0.5]], "relaxed_in": "r²SCAN", "starting_structure": "a calculated one from the Alexandria database"}, "values": {"sites": {"Mo": {"Vzz_1e21_V_per_m2": 2.23, "asymmetry": 0.2, "isotope": "95Mo", "quadrupole_coupling_size_MHz": 1.19, "highest_NQR_line_MHz": 0.353}, "Rh": {"Vzz_1e21_V_per_m2": -1.06, "asymmetry": 0.66}, "Ir1": {"Vzz_1e21_V_per_m2": 3.6, "asymmetry": 0.55, "Vzz_axis": "along b", "isotope": "191Ir", "quadrupole_coupling_size_MHz": 71.0, "highest_NQR_line_MHz": 37.2}, "Ir2": {"Vzz_1e21_V_per_m2": 1.17, "asymmetry": 0.58, "Vzz_axis": "along b", "isotope": "191Ir", "quadrupole_coupling_size_MHz": 23.1, "highest_NQR_line_MHz": 12.1}}}, "ground_state": {"method": "r²SCAN", "program": "dft", "energy_above_hull_meV_per_atom": 41, "magnetic_order": "none"}, "notes_on_the_results": {"notes": ["At Ir1, a coarser mesh of k-points changes the gradient by 8%.", "At Ir2, a coarser mesh of k-points changes the gradient by 20%.", "By Löwdin's projections in the DFT code, Ir1's d orbitals hold 7.87 electrons, and dxy + dx²−y² − (dxz + dyz)/2 − dz² is −0.02, with z along the axis of Vzz; Ir2's d orbitals hold 7.87 electrons, and dxy + dx²−y² − (dxz + dyz)/2 − dz² is −0.01, with z along the axis of Vzz. These counts move charge from anions to cations, so they compare only between sites with like neighbours, and to about 0.03 electron. A positive imbalance makes Vzz more positive, but uneven p orbitals, which aren't counted, often outweigh it.", "The gradient at Ir1 and Ir2 is less sure than the known error says.", "At Mo and Rh, a coarser mesh of k-points may change the gradient by up to a quarter, or by 0.04 × 10²¹ V/m² where it is small."]}, "run_times": {"this_property": ["r²SCAN single point with electric field gradients (6 atoms, 4,500 k-points): 46 s on 4 vCPUs (Intel Xeon).", "r²SCAN single point with electric field gradients on a coarser k-mesh as a check (6 atoms, 2,112 k-points): 44 s on 4 vCPUs (Intel Xeon).", "r²SCAN single point (6 atoms, 972 k-points): 13 s on 4 vCPUs (AMD EPYC).", "Together these used 6.9 vCPU-minutes."]}}